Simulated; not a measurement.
{"formula": "Fr2PdBi2", "space_group": "Cmcm", "property": "electric field gradients and quadrupole couplings", "method": {"name": "r²SCAN+rVV10", "program": "dft", "known_error": "In our tests on 74 crystals, 83 quadrupole couplings of various elements lay typically 10% from the measured ones, and within 25% four times in five, though small ones can be far off."}, "notes": ["The gradients are for atoms at rest. Vzz is the tensor's principal value of largest size. A coupling is the size of eQVzz/h, for the isotope's tabulated quadrupole moment Q (Stone, IAEA, INDC(NDS)-0833, 2021, and for Bi arXiv:2503.19488). A site's number counts its element's sites in the structure's order. The gradients are calculated with harder PAW data than usual, which can change the gradients at elements other than Bi by about a tenth.", "Spin–orbit coupling is left out, which can move the gradients at and beside Bi. In our tests it moved some heavy elements' by next to nothing, and Bi's in Bi₂Se₃ by over half.", "The remaining notes are on the crystal's structure and ground state.", "Nearly all the compounds of Fr from which the hull is built are copies of like elements' compounds, so a missing competing phase is likelier than usual."], "caution": "The crystal's structure or ground state is in some doubt; see the notes after the results.", "values": {"sites": {"Fr1": {"Vzz_1e21_V_per_m2": 17.2, "asymmetry": 0.12}, "Fr2": {"Vzz_1e21_V_per_m2": -1.31, "asymmetry": 0.16}, "Pd": {"Vzz_1e21_V_per_m2": null}, "Bi": {"Vzz_1e21_V_per_m2": 54.6, "asymmetry": 0.01, "Vzz_axis": "at 70° to its shortest bond (to Pd)", "isotope": "209Bi", "quadrupole_coupling_size_MHz": 557, "highest_NQR_line_MHz": 92.8}}}, "structure": {"cell": {"a": 7.783, "b": 15.279, "c": 7}, "sites": [["Fr", "4c", 0, 0.1954, 0.25], ["Fr", "4c", 0, 0.6084, 0.25], ["Pd", "4a", 0, 0, 0], ["Bi", "8g", 0.19, 0.9007, 0.25]], "relaxed_in": "r²SCAN+rVV10", "starting_structure": "a guess, made by putting other elements into another crystal's structure, with its cell estimated from like compounds, by learned potentials and a fit to DFT's volumes"}, "ground_state": {"method": "r²SCAN+rVV10", "program": "dft", "energy_above_hull_meV_per_atom": 0, "magnetic_order": "none"}, "notes_on_the_results": {"notes": ["In 10²¹ V/m², Vzz comes out as −2.99 (asymmetry 0.69) at Pd. That isn't given as a value, since it's what is left of large parts that cancel, on which our codes have disagreed.", "Among the atoms of Bi, Vzz lies along 2 different directions.", "By Löwdin's projections, Bi's p orbital along the axis of Vzz holds 1.04 electrons, and the two across it 1.37 each on average. These counts move charge from anions to cations, so they compare only between sites with like neighbours, and to about 0.03 electron. In our tests such counts followed large changes of a gradient, but not always those of about 10%.", "The remaining notes are on the crystal's structure and ground state.", "Spin–orbit coupling narrows the gap in r²SCAN+rVV10 little, if at all. In our tests on such compounds of Pb, Bi or Po, that gap was typically 20 to 30% narrower than HSE06's, which may itself be too wide."]}, "run_times": {"this_property": ["r²SCAN+rVV10 single point with electric field gradients (10 atoms, 90 k-points, 800 eV cutoff): 2.2 min on 4 vCPUs (Intel Xeon).", "r²SCAN+rVV10 single point (10 atoms, 90 k-points): 84 s on 4 vCPUs (Intel Xeon).", "Together these used 14 vCPU-minutes."]}}